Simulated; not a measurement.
{"formula": "Cs2AuVS4", "space_group": "Fddd", "property": "Mössbauer parameters", "of": {"nucleus": "197Au"}, "method": {"name": "r²SCAN+rVV10", "program": "dft", "known_error": "Those of linear gold(I) were 11 to 38% too small, and those of square-planar gold(III) up to 1.9 mm/s off, most of all where the measured one is near zero."}, "notes": ["Spin–orbit coupling is left out, which can move the gradients at and beside Au. In our tests it moved some heavy elements' by next to nothing, and Bi's in Bi₂Se₃ by over half.", "The remaining notes are on the crystal's structure and ground state.", "The gap in r²SCAN+rVV10 is typically 20 to 30% too narrow, by our tests."], "structure": {"origin_choice": 2, "cell": {"a": 5.672, "b": 13.945, "c": 23.712}, "sites": [["Cs", "16g", 0.125, 0.125, 0.3016], ["Au", "8a", 0.125, 0.125, 0.125], ["V", "8b", 0.125, 0.125, 0.625], ["S", "32h", 0.0842, 0.2812, 0.821]], "relaxed_in": "r²SCAN+rVV10", "starting_structure": "a calculated one from the Alexandria database"}, "values": {"sites": {"Au": {"isomer_shift_mm_per_s": null, "quadrupole_splitting_mm_per_s": -1.46, "Vzz_1e21_V_per_m2": -13.8, "asymmetry": 0.08, "Vzz_axis": "along a"}}}, "ground_state": {"method": "r²SCAN+rVV10", "program": "dft", "energy_above_hull_meV_per_atom": 16, "magnetic_order": "none"}, "notes_on_the_results": {"notes": ["The parameters are for atoms at rest. Velocities are for the γ ray of 77.3 keV. The splitting has the sign of eQVzz, for the ground level's tabulated quadrupole moment Q of +547 mb (Stone, IAEA, INDC(NDS)-0833, 2021).", "At Au the isomer shift comes out as −0.78 mm/s.", "By Löwdin's projections in the DFT code, Au's d orbitals hold 9.61 electrons, and dxy + dx²−y² − (dxz + dyz)/2 − dz² is +0.06, with z along the axis of Vzz. These counts move charge from anions to cations, so they compare only between sites with like neighbours, and to about 0.03 electron. A positive imbalance makes Vzz more positive, but uneven p orbitals, which aren't counted, often outweigh it.", "The isomer shift is against a source in Pt, from the density at the nucleus by a straight line that is fitted to the measured shifts of 12 sites. It misses those by nearly a fifth of their range, so the shift isn't given as a value."]}, "run_times": {"this_property": ["r²SCAN+rVV10 single point with electric field gradients (16 atoms, 80 k-points): 42 s on 4 vCPUs (Intel Xeon).", "r²SCAN+rVV10 single point (16 atoms, 80 k-points): 60 s on 4 vCPUs (Intel Xeon).", "Together these used 6.8 vCPU-minutes."]}}